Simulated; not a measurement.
{"material": "amorphous Ta₀.₆Al₀.₄O₁.₈N₀.₂ on 4H-SiC", "family": "amorphous insulators on GaN and silicon carbide", "design": {"channel": "4H-SiC", "host": "Ta", "guest": "Al", "share": 0.4, "nitrogen": 0.1}, "what": "one cell of amorphous Ta₀.₆Al₀.₄O₁.₈N₀.₂", "formula": "Al14Ta21N7O63", "method": "Quenched from the melt with the learned potential PET-MAD, which also gave the vibrations, and relaxed with its cell in r²SCAN (our DFT code). The gap with vibrations is from one snapshot, so its difference from the gap at rest is noisy. A gap is at Γ. It passes over one filled level for every 20 anions, and up to as many empty ones that are spread over fewer than ten atoms. The optical permittivity is from r²SCAN in VASP.", "check_against_measurements": {"summary": "Barriers for holes were compared with 18 photoemission values from three groups, mostly of simple oxides on GaN. A change of insulator within one group's values was 0.63 eV off, against 1.03 eV for predicting no change, but among the metal oxides alone it was hardly better than predicting no change. Barriers for electrons failed the same check (1.6 eV off, no better than no change), and oxynitrides, the interface's own dipole and the other properties are unchecked.", "properties": {"barrier for holes": {"bar": "missed, with an error in a change of 0.63 eV, where 0.5 was allowed and predicting no change gives 1.03", "least_change_taken_as_resolved": "0.65 eV"}}, "failed": {"barrier for electrons": "an error in a change of 1.63 eV, against a bar of 0.50 and 1.60 for predicting no change"}}, "known_limit": "Against 12 measured cases on GaN and SiC, ten of this method's conduction edges were within about 0.8 eV, as often high as low. MgO's was about 3 eV too low, and that of an oxide of Al and Ti 1.5 eV too high. So a change in the barrier for electrons between insulators was no better than predicting none.", "caveats": ["By our own rule, a cell is partly crystallised if its cations' strongest Bragg peak is over half a perfect crystal's. Glassy ones have 0.15 to 0.4 of it, and some lie between.", "The hybrid's gaps of these glasses can miss those of real films by about 2 eV either way. Silica's is 9.9 eV against a measured 8.9 (Afanas'ev and Stesmans, 2000), and MgO's barriers on GaN are 2.3 eV for holes and 0.1 for electrons, against a measured 1.2 and 2.8 (Supardan and colleagues, 2019)."], "quench_ps": 13.8, "partly_crystallised": false, "density_g_cm3": 6.034, "optical_permittivity_zz": 3.71, "gap_ev": {"r2scan": 3.836, "hse06": 4.804, "dielectric_dependent_pbe0": 5.736, "dielectric_dependent_pbe0_with_vibrations": 5.512}, "cations": {"Al": {"anions_around": 4.357, "median_bond_angstrom": 1.796}, "Ta": {"anions_around": 5.571, "median_bond_angstrom": 1.968}}, "largest_force_left_ev_angstrom": 0.051, "structure_from_learned_potential": {"lattice_angstrom": [[11.344, 0.0, 0.0], [0.0, 11.344, 0.0], [0.0, 0.0, 11.344]], "sites_fractional": [["O", 0.5234, 0.3627, 0.7867], ["Al", 0.4409, 0.9179, 0.4182], ["Ta", 0.1581, 0.5239, 0.6289], ["O", 0.9992, 0.5581, 0.6369], ["Al", 0.8064, 0.4798, 0.0883], ["O", 0.8999, 0.3721, 0.0103], ["N", 0.1247, 0.2501, 0.0599], ["Al", 0.2372, 0.0186, 0.2606], ["O", 0.8763, 0.6162, 0.0836], ["O", 0.3133, 0.4137, 0.1358], ["Ta", 0.6949, 0.6415, 0.4035], ["O", 0.6614, 0.4818, 0.6389], ["O", 0.2037, 0.599, 0.7762], ["Ta", 0.4934, 0.9189, 0.7325], ["O", 0.9845, 0.4393, 0.217], ["O", 0.2704, 0.6181, 0.2633], ["O", 0.1393, 0.8536, 0.4686], ["O", 0.5318, 0.1137, 0.1027], ["O", 0.9393, 0.8683, 0.721], ["Ta", 0.21, 0.7336, 0.3698], ["O", 0.3762, 0.9198, 0.0471], ["O", 0.6445, 0.7905, 0.3768], ["Ta", 0.3034, 0.3141, 0.5409], ["O", 0.7707, 0.8993, 0.5313], ["O", 0.4715, 0.9177, 0.2606], ["N", 0.3742, 0.4828, 0.6221], ["O", 0.1753, 0.3688, 0.664], ["Ta", 0.2922, 0.2588, 0.0929], ["O", 0.4948, 0.3083, 0.2095], ["O", 0.775, 0.6733, 0.5479], ["O", 0.814, 0.6256, 0.295], ["Ta", 0.9602, 0.6948, 0.2091], ["Ta", 0.5379, 0.9512, 0.1172], ["Ta", 0.1585, 0.0199, 0.5092], ["O", 0.9256, 0.8471, 0.2449], ["O", 0.086, 0.7294, 0.1], ["O", 0.233, 0.6281, 0.5108], ["O", 0.8467, 0.034, 0.3608], ["Ta", 0.0741, 0.9347, 0.7934], ["O", 0.0372, 0.0597, 0.8901], ["Ta", 0.2318, 0.8459, 0.0635], ["O", 0.3503, 0.4292, 0.4095], ["O", 0.1364, 0.5122, 0.0347], ["O", 0.0974, 0.0396, 0.3303], ["N", 0.6577, 0.8689, 0.7578], ["O", 0.657, 0.2914, 0.4019], ["Ta", 0.9785, 0.4109, 0.3842], ["Al", 0.7891, 0.3714, 0.8934], ["O", 0.0053, 0.0613, 0.548], ["O", 0.953, 0.2539, 0.3954], ["Ta", 0.8271, 0.5127, 0.6474], ["Al", 0.6896, 0.8617, 0.9211], ["O", 0.3075, 0.0019, 0.405], ["O", 0.2084, 0.187, 0.4978], ["Ta", 0.789, 0.811, 0.6642], ["Ta", 0.5138, 0.5161, 0.7166], ["O", 0.8527, 0.4667, 0.4796], ["Al", 0.0415, 0.3878, 0.0746], ["O", 0.0547, 0.6549, 0.3402], ["O", 0.6944, 0.4108, 0.1624], ["Ta", 0.6129, 0.1658, 0.5179], ["Ta", 0.4131, 0.5947, 0.484], ["O", 0.9871, 0.6158, 0.8813], ["N", 0.5548, 0.5362, 0.3888], ["O", 0.2337, 0.8526, 0.2406], ["Ta", 0.1378, 0.6472, 0.9189], ["Al", 0.78, 0.0363, 0.1174], ["O", 0.6935, 0.9938, 0.9981], ["N", 0.4576, 0.2525, 0.4901], ["Al", 0.0591, 0.103, 0.0394], ["O", 0.9356, 0.0504, 0.1232], ["O", 0.4505, 0.9245, 0.5773], ["Ta", 0.4578, 0.2093, 0.7996], ["Al", 0.9654, 0.9946, 0.2688], ["O", 0.5015, 0.5998, 0.8561], ["Al", 0.2675, 0.5587, 0.1231], ["Al", 0.4431, 0.7213, 0.9322], ["Al", 0.8374, 0.643, 0.9155], ["O", 0.8483, 0.3888, 0.7531], ["O", 0.3818, 0.7595, 0.4208], ["O", 0.3062, 0.148, 0.211], ["O", 0.3423, 0.228, 0.6934], ["Al", 0.7168, 0.937, 0.3762], ["O", 0.1603, 0.0007, 0.0997], ["O", 0.6755, 0.2774, 0.9472], ["Ta", 0.5122, 0.3642, 0.3633], ["O", 0.4054, 0.8051, 0.8051], ["N", 0.3062, 0.6818, 0.0188], ["O", 0.1846, 0.9793, 0.6775], ["O", 0.6939, 0.9459, 0.2132], ["Al", 0.8924, 0.1334, 0.4737], ["O", 0.773, 0.1702, 0.559], ["O", 0.1189, 0.4327, 0.4603], ["O", 0.5915, 0.0251, 0.4286], ["O", 0.8179, 0.7902, 0.9381], ["O", 0.804, 0.6484, 0.7523], ["O", 0.562, 0.8061, 0.0012], ["O", 0.3811, 0.2384, 0.9523], ["Ta", 0.6311, 0.2633, 0.1075], ["O", 0.7516, 0.1792, 0.168], ["O", 0.7469, 0.5148, 0.9414], ["O", 0.4566, 0.0408, 0.8392], ["O", 0.5683, 0.1429, 0.6779], ["O", 0.5159, 0.6558, 0.5971], ["N", 0.1471, 0.8292, 0.9008]]}, "structure_after_r2scan": {"lattice_angstrom": [[11.365, -0.481, 0.031], [-0.481, 11.443, -0.033], [0.031, -0.033, 11.2]], "sites_fractional": [["O", 0.5585, 0.3866, 0.7741], ["Al", 0.4386, 0.9226, 0.4257], ["Ta", 0.149, 0.5165, 0.6175], ["O", 0.9943, 0.5546, 0.6371], ["Al", 0.8202, 0.4632, 0.0894], ["O", 0.8964, 0.3598, 0.9887], ["N", 0.1327, 0.2515, 0.0557], ["Al", 0.2374, 0.0175, 0.2603], ["O", 0.8686, 0.613, 0.0837], ["O", 0.3132, 0.4272, 0.1363], ["Ta", 0.6952, 0.6353, 0.4177], ["O", 0.6624, 0.4985, 0.5846], ["O", 0.1909, 0.5906, 0.7714], ["Ta", 0.498, 0.9333, 0.7408], ["O", 0.9581, 0.4279, 0.1958], ["O", 0.2645, 0.619, 0.2652], ["O", 0.1435, 0.8461, 0.4786], ["O", 0.5291, 0.1025, 0.1207], ["O", 0.9361, 0.8637, 0.7232], ["Ta", 0.2095, 0.7336, 0.3732], ["O", 0.3751, 0.92, 0.0538], ["O", 0.6601, 0.781, 0.3782], ["Ta", 0.3243, 0.3085, 0.5649], ["O", 0.7617, 0.905, 0.5435], ["O", 0.4738, 0.9041, 0.2699], ["N", 0.3883, 0.4919, 0.6264], ["O", 0.1742, 0.3655, 0.6486], ["Ta", 0.3014, 0.2705, 0.0985], ["O", 0.4829, 0.3055, 0.2077], ["O", 0.8034, 0.6854, 0.5463], ["O", 0.8106, 0.6157, 0.3032], ["Ta", 0.9511, 0.6943, 0.2119], ["Ta", 0.5387, 0.9418, 0.1253], ["Ta", 0.1619, 0.0154, 0.5131], ["O", 0.9243, 0.8458, 0.238], ["O", 0.0833, 0.7203, 0.1], ["O", 0.2369, 0.622, 0.5107], ["O", 0.8529, 0.0262, 0.3673], ["Ta", 0.0754, 0.9312, 0.7957], ["O", 0.0434, 0.054, 0.8925], ["Ta", 0.2267, 0.8415, 0.0634], ["O", 0.3493, 0.4168, 0.4199], ["O", 0.1283, 0.5073, 0.0286], ["O", 0.1004, 0.0315, 0.3363], ["N", 0.6525, 0.8719, 0.7649], ["O", 0.6565, 0.2952, 0.3884], ["Ta", 0.9602, 0.4036, 0.3708], ["Al", 0.775, 0.3653, 0.8837], ["O", 0.0114, 0.0581, 0.5545], ["O", 0.9574, 0.2465, 0.3909], ["Ta", 0.824, 0.518, 0.6405], ["Al", 0.6863, 0.8581, 0.9274], ["O", 0.3116, 0.0031, 0.4039], ["O", 0.2264, 0.179, 0.516], ["Ta", 0.7821, 0.8114, 0.6704], ["Ta", 0.5328, 0.5338, 0.7059], ["O", 0.8493, 0.4584, 0.4742], ["Al", 0.0368, 0.3739, 0.0596], ["O", 0.0502, 0.6587, 0.339], ["O", 0.6911, 0.4018, 0.155], ["Ta", 0.6224, 0.1732, 0.5131], ["Ta", 0.415, 0.5953, 0.4774], ["O", 0.9723, 0.6164, 0.876], ["N", 0.5447, 0.5387, 0.3741], ["O", 0.2303, 0.8515, 0.2438], ["Ta", 0.1268, 0.6429, 0.9134], ["Al", 0.7803, 0.0465, 0.1222], ["O", 0.6945, 0.9916, 0.003], ["N", 0.4704, 0.2557, 0.4999], ["Al", 0.0671, 0.0986, 0.0423], ["O", 0.9368, 0.0581, 0.1296], ["O", 0.4501, 0.9347, 0.5853], ["Ta", 0.4955, 0.2269, 0.8151], ["Al", 0.9659, 0.9921, 0.27], ["O", 0.5017, 0.6154, 0.8448], ["Al", 0.2578, 0.5627, 0.1209], ["Al", 0.4354, 0.7231, 0.9268], ["Al", 0.8236, 0.6375, 0.9183], ["O", 0.8196, 0.3877, 0.7373], ["O", 0.3822, 0.7614, 0.427], ["O", 0.2967, 0.1564, 0.2143], ["O", 0.3654, 0.2496, 0.7218], ["Al", 0.7149, 0.9346, 0.384], ["O", 0.158, 0.9946, 0.1028], ["O", 0.6547, 0.2615, 0.9321], ["Ta", 0.5117, 0.3649, 0.363], ["O", 0.4011, 0.8178, 0.8099], ["N", 0.2974, 0.685, 0.0145], ["O", 0.1904, 0.9792, 0.6814], ["O", 0.6943, 0.9514, 0.2204], ["Al", 0.9028, 0.1275, 0.4803], ["O", 0.7819, 0.1762, 0.5521], ["O", 0.0933, 0.4501, 0.4492], ["O", 0.5953, 0.0261, 0.4318], ["O", 0.8071, 0.7839, 0.9374], ["O", 0.7731, 0.6391, 0.7542], ["O", 0.5547, 0.8027, 0.0082], ["O", 0.4147, 0.2545, 0.9718], ["Ta", 0.6175, 0.2564, 0.1035], ["O", 0.7487, 0.1889, 0.1538], ["O", 0.7446, 0.4993, 0.9451], ["O", 0.472, 0.0581, 0.8475], ["O", 0.5821, 0.1594, 0.6798], ["O", 0.5372, 0.6667, 0.5763], ["N", 0.1438, 0.8243, 0.8987]]}, "run_times": ["r²SCAN and HSE06 on the channel's crystal in our DFT code (8 atoms): 8 s on 16 vCPUs (Intel Xeon).", "melt, quench and vibrations of the glass with PET-MAD, 6 runs (105 atoms): 2,579 to 3,092 s each on 4 vCPUs (AMD EPYC).", "r²SCAN relaxation of the glass in our DFT code, 6 runs (105 atoms): 155 to 717 s each on 16 vCPUs (AMD EPYC, Intel Xeon).", "levels of the glass in our DFT code, once with HSE06 and twice with dielectric-dependent PBE0, 6 runs (105 atoms): 257 to 639 s each on 16 vCPUs (AMD EPYC, Intel Xeon).", "melt and quench of the insulator on the channel with PET-MAD, 10 runs (279 atoms): 1,006 to 2,293 s each on 16 vCPUs (AMD EPYC).", "r²SCAN relaxation of the stack in our DFT code, 10 runs (375 atoms): 173 to 444 s each on 16 vCPUs (AMD EPYC, Intel Xeon)."]}